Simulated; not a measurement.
{"material": "Si₀.₉₆₈₇₅Sn₀.₀₃₁₂₅/Si₀.₆₈₇₅Ge₀.₃₁₂₅ on Si(001)", "family": "junctions of silicon, germanium and tin", "design": {"substrate": "Si", "face": "001", "first": "Si0.96875Sn0.03125", "second": "Si0.6875Ge0.3125"}, "junction": "Si₀.₉₆₈₇₅Sn₀.₀₃₁₂₅/Si₀.₆₈₇₅Ge₀.₃₁₂₅ on Si(001)", "substrate": "Si", "face": "001", "method": "VASP. Each layer is strained to the substrate's lattice and relaxed in r²SCAN+rVV10. Its band edges are HSE06's, plus the shift that spin–orbit coupling gives the valence edge in r²SCAN. A superlattice of the two, relaxed in r²SCAN, lines them up. An alloy's conduction edge is the centre of its lowest unfolded valley. Its valence edge comes from the centre of its cell's three top levels, split again by the standard three-band formula, with its parents' calculated splitting under this strain and the cell's own strength of spin–orbit coupling.", "check_against_measurements": {"summary": "Against 19 measured junctions on (001), the barrier for holes missed by 0.10 eV on average, which passed narrowly. Most were measured by only one laboratory each, 17 have pure silicon as one side, and only three differ in tin, by up to 10%. The four barriers for electrons all join silicon to alloys with at most 35% germanium, so those in germanium-rich or tin alloys are unchecked, as are junctions of germanium with its tin alloys, the (110) face and the gaps.", "properties": {"barrier for holes": {"bar": "met", "least_change_taken_as_resolved": "0.2 eV"}, "barrier for electrons": {"bar": "missed, with only four measured junctions against the six needed, though those were 0.05 eV off on average", "least_change_taken_as_resolved": "0.2 eV"}}}, "limits": "The atoms are at rest and the interfaces abrupt. Each layer is taken as coherent and uniform, whether or not it could be grown so. This method's gaps are mostly too small, by up to about 0.3 eV in cubic III–V compounds, 0.5 in cubic II–VI ones and 0.9 in ZnO, so it can close a narrow gap that is really open. Against the centre of the top levels in cells of 256 atoms, in r²SCAN without spin–orbit coupling, an alloy's valence edge was mostly within 0.04 eV, but up to 0.12 too low in alloys of very unlike anions, whose highest, partly localised level lay up to 0.18 above it. The small cell also mixes the valleys, so the conduction edge can lie 0.3 eV above the cell's lowest level, and is then uncertain by about 0.1.", "definition": "A barrier is the step in energy that a carrier meets in passing from the first layer into the second, as the mean of the superlattice's two interfaces. For electrons it is the second layer's conduction edge less the first's, and for holes the first layer's valence edge less the second's.", "barriers_eV": {"HSE06": {"electrons": 0.112, "holes": -0.175}, "HSE06 with spin–orbit coupling": {"electrons": 0.112, "holes": -0.187}}, "alignment_as_calculated": "of type II, with electrons in the first layer and holes in the second, whose edges lie 0.78 eV apart, though its smaller barrier is near enough to zero for the method's error to change the type", "first_layer": {"material": "Si0.96875Sn0.03125", "cell": "one special quasirandom structure of 32 atoms", "unstrained_a_by_Vegards_law_A": 5.466, "mean_strain_in_plane_percent": -0.62, "strain_along_growth_axis_percent": 0.43, "mean_tensile_stress_in_plane_GPa": -1.1, "mean_bond_lengths_A": {"Si–Si": 2.351, "Si–Sn": 2.512}, "band_gap_eV": {"HSE06": 1.004, "HSE06 with spin–orbit coupling": 0.971}, "HSE06_valleys_above_conduction_edge_eV": {"Δ": [0.0, 0.0, 0.08], "X": [0.11, 0.11, 0.18], "L": [1.07, 1.07, 1.07, 1.07], "Γ": [2.11]}, "splitting_of_top_two_valence_bands_from_its_parents_under_this_strain_eV": 0.039, "small_cells_own_highest_level_above_the_valence_edge_eV": 0.014, "structure_before_relaxing": {"cell_A": [[7.682, 0.0, 0.0], [0.0, 7.682, 0.0], [0.0, 0.0, 10.996]], "symbols": ["Si", "Si", "Si", "Si", "Si", "Si", "Si", "Si", "Si", "Si", "Si", "Si", "Si", "Si", "Si", "Si", "Si", "Si", "Si", "Si", "Si", "Si", "Si", "Si", "Si", "Si", "Si", "Si", "Si", "Sn", "Si", "Si"], "positions_A": [[0.0, 0.0, 0.687], [1.92, 0.0, 2.062], [1.92, 1.92, 3.436], [0.0, 1.92, 4.811], [0.0, 0.0, 6.185], [1.92, 0.0, 7.56], [1.92, 1.92, 8.934], [0.0, 1.92, 10.309], [0.0, 3.841, 0.687], [1.92, 3.841, 2.062], [1.92, 5.762, 3.436], [0.0, 5.762, 4.811], [0.0, 3.841, 6.185], [1.92, 3.841, 7.56], [1.92, 5.762, 8.934], [0.0, 5.762, 10.309], [3.841, 0.0, 0.687], [5.762, 0.0, 2.062], [5.762, 1.92, 3.436], [3.841, 1.92, 4.811], [3.841, 0.0, 6.185], [5.762, 0.0, 7.56], [5.762, 1.92, 8.934], [3.841, 1.92, 10.309], [3.841, 3.841, 0.687], [5.762, 3.841, 2.062], [5.762, 5.762, 3.436], [3.841, 5.762, 4.811], [3.841, 3.841, 6.185], [5.762, 3.841, 7.56], [5.762, 5.762, 8.934], [3.841, 5.762, 10.309]]}, "structure_after_relaxing": {"cell_A": [[7.682, 0.0, 0.0], [0.0, 7.682, 0.0], [0.0, 0.0, 10.979]], "symbols": ["Si", "Si", "Si", "Si", "Si", "Si", "Si", "Si", "Si", "Si", "Si", "Si", "Si", "Si", "Si", "Si", "Si", "Si", "Si", "Si", "Si", "Si", "Si", "Si", "Si", "Si", "Si", "Si", "Si", "Sn", "Si", "Si"], "positions_A": [[0.02, -0.0, 0.713], [1.92, -0.0, 2.059], [1.92, 1.901, 3.404], [0.018, 1.9, 4.775], [0.002, 0.0, 6.18], [1.92, -0.0, 7.548], [1.92, 1.919, 8.916], [0.02, 1.902, 10.321], [0.0, 3.841, 0.688], [1.92, 3.841, 2.058], [1.92, 5.781, 3.404], [0.018, 5.782, 4.775], [0.114, 3.841, 6.075], [1.92, 3.841, 7.541], [1.92, 5.763, 8.916], [0.02, 5.78, 10.321], [3.821, -0.0, 0.713], [5.762, -0.0, 2.06], [5.762, 1.92, 3.429], [3.823, 1.9, 4.775], [3.839, 0.0, 6.18], [5.762, 0.0, 7.556], [5.762, 1.807, 9.022], [3.821, 1.902, 10.321], [3.841, 3.841, 0.688], [5.762, 3.841, 2.059], [5.762, 5.762, 3.429], [3.823, 5.782, 4.775], [3.727, 3.841, 6.075], [5.762, 3.841, 7.548], [5.762, 5.875, 9.022], [3.821, 5.78, 10.321]]}}, "second_layer": {"material": "Si0.6875Ge0.3125", "cell": "one special quasirandom structure of 32 atoms", "unstrained_a_by_Vegards_law_A": 5.5, "mean_strain_in_plane_percent": -1.24, "strain_along_growth_axis_percent": 0.69, "mean_tensile_stress_in_plane_GPa": -2.0, "mean_bond_lengths_A": {"Ge–Ge": 2.417, "Si–Ge": 2.381, "Si–Si": 2.345}, "band_gap_eV": {"HSE06": 0.94, "HSE06 with spin–orbit coupling": 0.896}, "HSE06_valleys_above_conduction_edge_eV": {"Δ": [0.0, 0.0, 0.15], "X": [0.12, 0.11, 0.25], "L": [0.8, 0.81, 0.81, 0.8], "Γ": [2.15]}, "splitting_of_top_two_valence_bands_from_its_parents_under_this_strain_eV": 0.064, "small_cells_own_highest_level_above_the_valence_edge_eV": -0.001, "structure_before_relaxing": {"cell_A": [[7.682, 0.0, 0.0], [0.0, 7.682, 0.0], [0.0, 0.0, 11.129]], "symbols": ["Si", "Si", "Ge", "Si", "Ge", "Si", "Si", "Si", "Si", "Si", "Si", "Si", "Si", "Ge", "Si", "Si", "Ge", "Si", "Ge", "Si", "Si", "Si", "Si", "Si", "Si", "Ge", "Ge", "Ge", "Ge", "Ge", "Si", "Si"], "positions_A": [[0.0, 0.0, 0.696], [1.92, 0.0, 2.087], [1.92, 1.92, 3.478], [0.0, 1.92, 4.869], [0.0, 0.0, 6.26], [1.92, 0.0, 7.651], [1.92, 1.92, 9.043], [0.0, 1.92, 10.434], [0.0, 3.841, 0.696], [1.92, 3.841, 2.087], [1.92, 5.762, 3.478], [0.0, 5.762, 4.869], [0.0, 3.841, 6.26], [1.92, 3.841, 7.651], [1.92, 5.762, 9.043], [0.0, 5.762, 10.434], [3.841, 0.0, 0.696], [5.762, 0.0, 2.087], [5.762, 1.92, 3.478], [3.841, 1.92, 4.869], [3.841, 0.0, 6.26], [5.762, 0.0, 7.651], [5.762, 1.92, 9.043], [3.841, 1.92, 10.434], [3.841, 3.841, 0.696], [5.762, 3.841, 2.087], [5.762, 5.762, 3.478], [3.841, 5.762, 4.869], [3.841, 3.841, 6.26], [5.762, 3.841, 7.651], [5.762, 5.762, 9.043], [3.841, 5.762, 10.434]]}, "structure_after_relaxing": {"cell_A": [[7.682, 0.0, 0.0], [0.0, 7.682, 0.0], [0.0, 0.0, 11.075]], "symbols": ["Si", "Si", "Ge", "Si", "Ge", "Si", "Si", "Si", "Si", "Si", "Si", "Si", "Si", "Ge", "Si", "Si", "Ge", "Si", "Ge", "Si", "Si", "Si", "Si", "Si", "Si", "Ge", "Ge", "Ge", "Ge", "Ge", "Si", "Si"], "positions_A": [[0.004, 0.001, 0.683], [1.889, -0.02, 2.068], [1.917, 1.92, 3.451], [0.005, 1.936, 4.865], [0.007, -0.003, 6.252], [1.94, 0.004, 7.65], [1.914, 1.896, 9.023], [0.007, 1.907, 10.388], [0.027, 3.84, 0.651], [1.919, 3.86, 2.045], [1.892, 5.761, 3.428], [0.029, 5.745, 4.845], [0.005, 3.844, 6.205], [1.888, 3.838, 7.645], [1.917, 5.787, 9.018], [0.003, 5.776, 10.384], [3.837, -0.004, 0.689], [5.793, 0.004, 2.048], [5.765, 1.894, 3.474], [3.836, 1.886, 4.861], [3.834, 0.021, 6.273], [5.742, 0.0, 7.646], [5.768, 1.901, 9.028], [3.833, 1.936, 10.369], [3.811, 3.844, 0.655], [5.76, 3.836, 2.023], [5.791, 5.785, 3.45], [3.811, 5.799, 4.839], [3.839, 3.821, 6.224], [5.796, 3.842, 7.639], [5.765, 5.783, 9.023], [3.837, 5.745, 10.363]]}}, "superlattice_before_relaxing": {"cell_A": [[7.682, 0.0, 0.0], [0.0, 7.682, 0.0], [0.0, 0.0, 33.082]], "symbols": ["Si", "Si", "Si", "Si", "Si", "Si", "Si", "Si", "Si", "Si", "Si", "Si", "Si", "Si", "Si", "Si", "Si", "Si", "Si", "Si", "Si", "Si", "Si", "Si", "Si", "Si", "Si", "Si", "Si", "Sn", "Si", "Si", "Si", "Si", "Si", "Si", "Si", "Si", "Si", "Si", "Si", "Si", "Si", "Si", "Si", "Si", "Si", "Si", "Si", "Si", "Ge", "Si", "Ge", "Si", "Si", "Si", "Si", "Si", "Si", "Si", "Si", "Ge", "Si", "Si", "Ge", "Si", "Ge", "Si", "Si", "Si", "Si", "Si", "Si", "Ge", "Ge", "Ge", "Ge", "Ge", "Si", "Si", "Si", "Si", "Ge", "Si", "Si", "Si", "Si", "Si", "Ge", "Si", "Ge", "Si", "Si", "Ge", "Ge", "Ge"], "positions_A": [[0.02, 0.0, 0.713], [1.92, 0.0, 2.059], [1.92, 1.901, 3.404], [0.018, 1.9, 4.775], [0.002, 0.0, 6.18], [1.92, 0.0, 7.548], [1.92, 1.919, 8.916], [0.02, 1.902, 10.321], [0.0, 3.841, 0.688], [1.92, 3.841, 2.058], [1.92, 5.781, 3.404], [0.018, 5.782, 4.775], [0.114, 3.841, 6.075], [1.92, 3.841, 7.541], [1.92, 5.763, 8.916], [0.02, 5.78, 10.321], [3.821, 0.0, 0.713], [5.762, 0.0, 2.06], [5.762, 1.92, 3.429], [3.823, 1.9, 4.775], [3.839, 0.0, 6.18], [5.762, 0.0, 7.556], [5.762, 1.807, 9.022], [3.821, 1.902, 10.321], [3.841, 3.841, 0.688], [5.762, 3.841, 2.059], [5.762, 5.762, 3.429], [3.823, 5.782, 4.775], [3.727, 3.841, 6.075], [5.762, 3.841, 7.548], [5.762, 5.875, 9.022], [3.821, 5.78, 10.321], [0.02, 0.0, 11.692], [1.92, 0.0, 13.038], [1.92, 1.901, 14.383], [0.018, 1.9, 15.755], [0.0, 3.841, 11.667], [1.92, 3.841, 13.037], [1.92, 5.781, 14.383], [0.018, 5.782, 15.755], [3.821, 0.0, 11.692], [5.762, 0.0, 13.039], [5.762, 1.92, 14.409], [3.823, 1.9, 15.755], [3.841, 3.841, 11.667], [5.762, 3.841, 13.038], [5.762, 5.762, 14.409], [3.823, 5.782, 15.755], [0.004, 0.001, 17.152], [1.889, 7.662, 18.536], [1.917, 1.92, 19.92], [0.005, 1.936, 21.334], [0.007, 7.679, 22.721], [1.94, 0.004, 24.118], [1.914, 1.896, 25.492], [0.007, 1.907, 26.857], [0.027, 3.84, 17.12], [1.919, 3.86, 18.514], [1.892, 5.761, 19.897], [0.029, 5.745, 21.313], [0.005, 3.844, 22.673], [1.888, 3.838, 24.114], [1.917, 5.787, 25.487], [0.003, 5.776, 26.852], [3.837, 7.678, 17.158], [5.793, 0.004, 18.517], [5.765, 1.894, 19.943], [3.836, 1.886, 21.33], [3.834, 0.021, 22.742], [5.742, 0.0, 24.114], [5.768, 1.901, 25.497], [3.833, 1.936, 26.837], [3.811, 3.844, 17.124], [5.76, 3.836, 18.492], [5.791, 5.785, 19.919], [3.811, 5.799, 21.307], [3.839, 3.821, 22.693], [5.796, 3.842, 24.108], [5.765, 5.783, 25.492], [3.837, 5.745, 26.832], [0.004, 0.001, 28.227], [1.889, 7.662, 29.612], [1.917, 1.92, 30.995], [0.005, 1.936, 32.409], [0.027, 3.84, 28.195], [1.919, 3.86, 29.589], [1.892, 5.761, 30.973], [0.029, 5.745, 32.389], [3.837, 7.678, 28.233], [5.793, 0.004, 29.592], [5.765, 1.894, 31.018], [3.836, 1.886, 32.405], [3.811, 3.844, 28.199], [5.76, 3.836, 29.567], [5.791, 5.785, 30.994], [3.811, 5.799, 32.383]]}, "superlattice_after_relaxing": {"cell_A": [[7.682, 0.0, 0.0], [0.0, 7.682, 0.0], [0.0, 0.0, 33.082]], "symbols": ["Si", "Si", "Si", "Si", "Si", "Si", "Si", "Si", "Si", "Si", "Si", "Si", "Si", "Si", "Si", "Si", "Si", "Si", "Si", "Si", "Si", "Si", "Si", "Si", "Si", "Si", "Si", "Si", "Si", "Sn", "Si", "Si", "Si", "Si", "Si", "Si", "Si", "Si", "Si", "Si", "Si", "Si", "Si", "Si", "Si", "Si", "Si", "Si", "Si", "Si", "Ge", "Si", "Ge", "Si", "Si", "Si", "Si", "Si", "Si", "Si", "Si", "Ge", "Si", "Si", "Ge", "Si", "Ge", "Si", "Si", "Si", "Si", "Si", "Si", "Ge", "Ge", "Ge", "Ge", "Ge", "Si", "Si", "Si", "Si", "Ge", "Si", "Si", "Si", "Si", "Si", "Ge", "Si", "Ge", "Si", "Si", "Ge", "Ge", "Ge"], "positions_A": [[-0.002, -0.004, 0.673], [1.917, 0.004, 2.018], [1.916, 1.888, 3.399], [0.02, 1.896, 4.779], [0.002, -0.002, 6.183], [1.922, -0.001, 7.547], [1.921, 1.916, 8.914], [0.024, 1.895, 10.32], [0.004, 3.844, 0.703], [1.919, 3.836, 2.074], [1.921, 5.793, 3.391], [0.022, 5.786, 4.772], [0.116, 3.842, 6.072], [1.922, 3.841, 7.539], [1.922, 5.764, 8.915], [0.023, 5.785, 10.321], [3.845, 0.02, 0.695], [5.767, -0.002, 2.057], [5.767, 1.917, 3.431], [3.822, 1.894, 4.77], [3.839, -0.0, 6.18], [5.76, -0.001, 7.556], [5.76, 1.802, 9.024], [3.817, 1.897, 10.324], [3.839, 3.821, 0.715], [5.764, 3.842, 2.07], [5.761, 5.764, 3.433], [3.82, 5.786, 4.772], [3.725, 3.84, 6.068], [5.761, 3.841, 7.549], [5.76, 5.879, 9.025], [3.817, 5.784, 10.324], [0.029, 0.0, 11.707], [1.92, -0.001, 13.081], [1.918, 1.933, 14.4], [0.005, 1.927, 15.762], [0.0, 3.84, 11.652], [1.916, 3.841, 13.02], [1.916, 5.747, 14.404], [-0.001, 5.755, 15.765], [3.811, -0.001, 11.708], [5.761, 0.001, 13.038], [5.763, 1.928, 14.399], [3.834, 1.945, 15.752], [3.84, 3.84, 11.66], [5.765, 3.839, 13.02], [5.765, 5.753, 14.392], [3.841, 5.736, 15.744], [0.004, 0.002, 17.118], [1.885, 7.662, 18.516], [1.916, 1.916, 19.911], [0.005, 1.935, 21.33], [0.007, 7.679, 22.72], [1.94, 0.004, 24.119], [1.914, 1.895, 25.494], [0.008, 1.903, 26.861], [0.024, 3.838, 17.125], [1.92, 3.86, 18.511], [1.89, 5.765, 19.888], [0.029, 5.748, 21.308], [0.005, 3.845, 22.669], [1.887, 3.839, 24.114], [1.917, 5.789, 25.489], [0.004, 5.781, 26.856], [3.837, 7.678, 17.138], [5.796, 0.005, 18.496], [5.765, 1.889, 19.936], [3.836, 1.882, 21.325], [3.834, 0.022, 22.742], [5.742, 0.001, 24.115], [5.768, 1.9, 25.5], [3.833, 1.936, 26.841], [3.814, 3.845, 17.122], [5.758, 3.835, 18.493], [5.793, 5.791, 19.91], [3.811, 5.805, 21.3], [3.838, 3.822, 22.688], [5.796, 3.843, 24.108], [5.765, 5.785, 25.495], [3.837, 5.747, 26.836], [0.005, 0.002, 28.244], [1.894, 7.663, 29.631], [1.917, 1.93, 31.009], [0.001, 1.929, 32.427], [0.03, 3.841, 28.189], [1.913, 3.861, 29.59], [1.892, 5.752, 30.985], [0.026, 5.752, 32.405], [3.837, 7.679, 28.241], [5.788, 0.005, 29.609], [5.766, 1.909, 31.024], [3.841, 1.925, 32.42], [3.809, 3.845, 28.202], [5.766, 3.837, 29.559], [5.793, 5.774, 30.999], [3.815, 5.757, 32.397]]}, "run_times": ["r²SCAN+rVV10 relaxation of a strained layer in VASP, 2 runs (32 atoms): 845 to 949 s each on 16 vCPUs (AMD EPYC, Intel Xeon).", "r²SCAN and HSE06 levels of a strained layer in VASP, 2 runs (32 atoms): 376 to 1,173 s each on 16 vCPUs (AMD EPYC, Intel Xeon).", "r²SCAN levels of a strained layer, without and with spin–orbit coupling, in VASP, 2 runs (32 atoms): 212 to 397 s each on 16 vCPUs (AMD EPYC, Intel Xeon).", "r²SCAN relaxation of the superlattice in VASP (96 atoms): 432 s on 60 vCPUs (AMD EPYC)."]}